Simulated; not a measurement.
{"formula": "La2PdCu4Ga3", "space_group": "P-4m2", "property": "relaxed structure and formation energy", "method": {"name": "r²SCAN", "program": "dft", "known_error": "On alloys and other crystals with few anions or none in our tests, it missed measured formation enthalpies by 0.05 eV per atom and volumes by 1.5% on average. Its competing phases and elements may have used any of our builds. Put on one zero, their energies agreed within 0.13 meV per atom in nine of ten, but about one magnetic run in fifty ended in another state."}, "notes": ["A learned potential took the relaxation's first steps, and DFT finished it. No distortion of lower symmetry was looked for, except any that an order of spins or orbitals brings, so the crystal may be unstable against one.", "The hull is built from a list of measured and predicted phases of these elements, in the same method. Most of those were relaxed by a learned potential and then loosely by DFT, which in a few left the potential's cell as it was.", "In our tests the cohesive energies of 22 transition metals missed by 0.4 eV per atom on average, and a compound carries its elements' errors in proportion.", "The states at the Fermi level are averaged over about 0.1 eV.", "A label such as Cu1 counts that element's sites, in the structure's order.", "The formation energy is relative to double hcp La, fcc Pd (ferromagnetic in r²SCAN, unlike the real metal; the moments lower that metal by about 10 meV per Pd atom), fcc Cu and α-Ga.", "Our list of phases has no other structure of this formula, so none was compared."], "structure": {"cell": {"a": 4.287, "c": 9.968}, "sites": [["La", "2g", 0, 0.5, 0.248], ["Pd", "1a", 0, 0, 0], ["Cu", "1c", 0.5, 0.5, 0.5], ["Cu", "1d", 0, 0, 0.5], ["Cu", "2g", 0, 0.5, 0.8649], ["Ga", "1b", 0.5, 0.5, 0], ["Ga", "2g", 0, 0.5, 0.6198]], "relaxed_in": "r²SCAN", "before_relaxation": {"source": "a calculated one from the Alexandria database", "space_group": "P-4m2", "cell": {"a": 4.246, "c": 10.376}, "sites": [["La", "2g", 0, 0.5, 0.2507], ["Pd", "1a", 0, 0, 0], ["Cu", "1c", 0.5, 0.5, 0.5], ["Cu", "1d", 0, 0, 0.5], ["Cu", "2g", 0, 0.5, 0.8607], ["Ga", "1b", 0.5, 0.5, 0], ["Ga", "2g", 0, 0.5, 0.623]]}}, "values": {"formation_energy_eV_per_atom": -0.458, "energy_above_hull_meV_per_atom": 59, "cohesive_energy_eV_per_atom": 4.06, "band_gap_eV": 0.0, "states_at_fermi_level_per_eV_per_atom": 0.59, "unenhanced_sommerfeld_coefficient_mJ_per_K2_per_mol_of_atoms": 1.4, "density_g_per_cm3": 7.68, "volume_Å3_per_atom": 18.32, "magnetic_order": "none", "dimensions_of_bonding": 3, "is_polar": false, "nearest_neighbours_Å": {"Cu–Ga": 2.44, "Pd–Cu": 2.53, "La–Cu": 3.23}, "neighbours": {"La": "8 Cu (4 at 3.23 and 4 at 3.30 Å), 2 Pd at 3.27 Å and 6 Ga (2 at 3.27 and 4 at 3.31 Å)", "Pd": "4 Cu at 2.53 Å, 4 Ga at 3.03 Å and 4 La at 3.27 Å [distorted cuboctahedron]", "Cu1 and Cu2": "4 Ga at 2.45 Å, 4 Cu at 3.03 Å and 4 La at 3.30 Å", "Cu3": "3 Ga (1 at 2.44 and 2 at 2.53 Å), 2 Pd at 2.53 Å and 4 La at 3.23 Å", "Ga1": "4 Cu at 2.53 Å, 4 Pd at 3.03 Å and 4 La at 3.27 Å [distorted cuboctahedron]", "Ga2": "5 Cu (1 at 2.44 and 4 at 2.45 Å) and 4 La at 3.31 Å"}, "shortest_distances_of_other_pairs_Å": {"Ga–Ga": 3.86}, "lowest_mixture_of_other_formulas": [{"formula": "LaCu13", "space_group": "Fm-3c", "share_of_atoms": 0.431, "formation_energy_eV_per_atom": -0.077, "structure_is_from": "the Materials Project"}, {"formula": "LaGa2", "space_group": "P6/mmm", "share_of_atoms": 0.254, "formation_energy_eV_per_atom": -0.819, "structure_is_from": "the Materials Project"}, {"formula": "LaPdGa", "space_group": "Pnma", "share_of_atoms": 0.162, "formation_energy_eV_per_atom": -0.89, "structure_is_by_analogy": true}, {"formula": "La2Pd3Ga5", "space_group": "Ibam", "share_of_atoms": 0.154, "formation_energy_eV_per_atom": -0.854, "structure_is_from": "Alexandria"}], "energy_above_that_mixture_meV_per_atom": 59}, "notes_on_the_results": {"notes": ["No lower state came from starting with parallel or opposed spins."]}, "run_times": {"relaxation_and_ground_state": ["The learned potential PET-MAD, first guess at the structure, which DFT may not use (10 atoms): 11 s on 4 vCPUs (Intel Xeon).", "r²SCAN single point, 8 runs (10 atoms): from 12 s (196 k-points, light settings) to 36 s (486 k-points) on 4 vCPUs (Intel Xeon), summing to 3.2 min.", "r²SCAN single point, 4 runs (20 atoms, spin-polarised, light settings): from 20 s (96 k-points) to 51 s (98 k-points) on 16 vCPUs, summing to 2.2 min.", "r²SCAN relaxation (10 atoms, 216 k-points, 4 steps): 31 s on 4 vCPUs (Intel Xeon).", "r²SCAN single point with band energies (10 atoms, 256 k-points, bands at 126 k-points): 14 s on 16 vCPUs (AMD EPYC).", "Together these used 55 vCPU-minutes."]}}